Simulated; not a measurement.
{"formula": "CrCo2Ir", "space_group": "Ama2", "property": "electric field gradients and quadrupole couplings", "method": {"name": "r²SCAN", "program": "dft", "known_error": "These runs use the DFT code's usual PAW data, as the ground state did."}, "notes": ["The gradients are for atoms at rest. Vzz is the tensor's principal value of largest size. A coupling is the size of eQVzz/h, for the isotope's tabulated quadrupole moment Q (Stone, IAEA, INDC(NDS)-0833, 2021). A site's number counts its element's sites in the structure's order.", "Spin–orbit coupling is left out, which can move the gradients at and beside Ir. In our tests it moved some heavy elements' by next to nothing, and Bi's in Bi₂Se₃ by over half.", "The gradients are those of the magnetic state, whose order, uneven filling of the orbitals or slight distortion can give a site a gradient or an asymmetry that the structure's symmetry forbids. Where it makes a site's atoms differ, the largest is given. An NQR line leaves out the hyperfine field of that order, which would split it.", "The remaining notes are on the crystal's structure and ground state.", "r²SCAN puts the magnetic metals Cr, Fe and Co too low in energy beside many of their compounds, so one that has been made can seem unstable, most of all where that element is among its competing phases.", "r²SCAN can give a metal moments that are too large, or that the real one lacks, and can choose the wrong order."], "caution": "Some of these results are doubtful; see the notes after them.", "structure": {"cell": {"a": 4.2, "b": 8.987, "c": 5.193}, "sites": [["Cr", "4b", 0.25, 0.1665, 0], ["Co", "4b", 0.25, 0.1616, 0.4921], ["Co", "4b", 0.25, 0.4194, 0.7549], ["Ir", "4b", 0.25, 0.4114, 0.2457]], "relaxed_in": "r²SCAN", "starting_structure": "a calculated one from the Open Quantum Materials Database"}, "values": {"sites": {"Cr": {"Vzz_1e21_V_per_m2": 2.34, "asymmetry": 0.04, "isotope": "53Cr", "quadrupole_coupling_size_MHz": 8.47, "highest_NQR_line_MHz": 4.24}, "Co1": {"Vzz_1e21_V_per_m2": 1.9, "asymmetry": 0.04, "isotope": "59Co", "quadrupole_coupling_size_MHz": 19.3, "highest_NQR_line_MHz": 4.13}, "Co2": {"Vzz_1e21_V_per_m2": -1.38, "asymmetry": 0.6, "isotope": "59Co", "quadrupole_coupling_size_MHz": 14.0, "highest_NQR_line_MHz": 2.88}, "Ir": {"Vzz_1e21_V_per_m2": -10.4, "asymmetry": 0.71, "Vzz_axis": "along a", "isotope": "191Ir", "quadrupole_coupling_size_MHz": 205, "highest_NQR_line_MHz": 111}}}, "ground_state": {"method": "r²SCAN", "program": "dft", "energy_above_hull_meV_per_atom": 103, "magnetic_order": "ferrimagnetic"}, "notes_on_the_results": {"notes": ["By Löwdin's projections in the DFT code, Ir's d orbitals hold 7.99 electrons, and dxy + dx²−y² − (dxz + dyz)/2 − dz² is +0.03, with z along the axis of Vzz. These counts move charge from anions to cations, so they compare only between sites with like neighbours, and to about 0.03 electron. A positive imbalance makes Vzz more positive, but uneven p orbitals, which aren't counted, often outweigh it.", "The gradient at Ir is less sure than the known error says.", "At Cr, Co1 and Co2, a coarser mesh of k-points may change the gradient by up to a quarter, or by 0.04 × 10²¹ V/m² where it is small."]}, "run_times": {"this_property": ["r²SCAN single point with electric field gradients (8 atoms, 4,000 k-points, spin-polarised): 1.7 min on 16 vCPUs (Intel Xeon).", "r²SCAN single point with electric field gradients on a coarser k-mesh as a check (8 atoms, 1,872 k-points, spin-polarised): 2.2 min on 16 vCPUs (Intel Xeon).", "r²SCAN single point (8 atoms, 864 k-points, spin-polarised): 70 s on 16 vCPUs (AMD EPYC).", "Together these used 82 vCPU-minutes."]}}